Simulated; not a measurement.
{"formula": "TaRuRhIr", "space_group": "Pmmm", "property": "Bader charges", "method": {"name": "r²SCAN, with Bader's analysis of the density", "program": "our DFT code", "known_error": "In our tests on over 100 crystals, our DFT code's and VASP's mean charges of an element differed by 0.01 e in the median, and by about 0.3 e at most, in perchlorates, where our DFT code's match a calculation with all the electrons."}, "notes": ["A Bader charge is not an oxidation state: in a salt it's usually smaller, and in an alloy it also counts how the atoms share the space.", "Our own script averages the atoms' charges, and gives any maximum of the density on a bond between two like atoms of a non-metal or metalloid to those atoms.", "Electrons between the atoms, as in an electride, count as an atom's unless the density has a maximum there.", "The values leave out spin–orbit coupling."], "structure": {"cell": {"a": 3.872, "b": 3.865, "c": 3.892}, "sites": [["Ta", "1a", 0, 0, 0], ["Ru", "1f", 0.5, 0.5, 0], ["Rh", "1g", 0, 0.5, 0.5], ["Ir", "1d", 0.5, 0, 0.5]], "relaxed_in": "r²SCAN", "starting_structure": "a calculated one from the Alexandria database"}, "values": {"mean_charges_e": {"Ta": 1.61, "Ru": -0.26, "Rh": -0.49, "Ir": -0.87}, "mean_basin_volumes_Å3": {"Ta": 11.8, "Ru": 14.6, "Rh": 14.8, "Ir": 17.1}}, "ground_state": {"method": "r²SCAN", "program": "our DFT code", "energy_above_hull_meV_per_atom": 5, "magnetic_order": "none"}, "run_times": {"this_property": ["Our DFT code, r²SCAN single point with Bader charges (4 atoms, 3,456 k-points): 32 s on 4 vCPUs (AMD EPYC)."]}}